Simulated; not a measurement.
{"formula": "Ca3Mn2O7", "space_group": "I4/mmm", "property": "electronic permittivity and Born charges", "method": {"name": "HSE06 perturbation theory, with the ions held, on the structure from r²SCAN+U (U = 1.7 eV on Mn), in its magnetic order and averaged over that order's domains", "program": "dft", "known_error": "In our tests of HSE06 on 15 magnetic insulators, beside four in which it gave no value or didn't finish, the electronic permittivity was typically 6% from the measured one, and no crystal's mean error was much over 10%, except in two compounds of Eu, whose values were 20 and 51% too high."}, "notes": ["The indices and the reflectance, at normal incidence, hold well below the gap and above the vibrations, and the polarisability is by Clausius and Mossotti's relation. A single permittivity is a mean over directions, and the single index and the reflectance follow from the mean electronic permittivity. The principal indices are listed lowest first, and the birefringence is their spread.", "Tensors have x along a and y in the plane of a and b, and a Born tensor is that of the atom at its site's listed position, with a row for each direction of the field. An element's sites are numbered in the structure's order.", "The structure's stability wasn't tested in HSE06.", "The remaining notes are on the crystal's structure and ground state.", "A real form can lie above another if it is made at high pressure or temperature. DFT can also misrank two forms, as r²SCAN puts rutile above anatase, and hcp Co above bcc.", "In our tests on oxides, the gap in r²SCAN with a U missed measured ones by 0.5 eV on average, and was about as often too wide as too narrow.", "r²SCAN+U can choose the wrong magnetic order, or give one to a crystal that really has none."], "caution": "Some of these results are doubtful; see the notes after them.", "structure": {"cell": {"a": 3.713, "c": 19.227}, "sites": [["Ca", "2a", 0, 0, 0], ["Ca", "4e", 0, 0, 0.1844], ["Mn", "4e", 0, 0, 0.4007], ["O", "2b", 0, 0, 0.5], ["O", "4e", 0, 0, 0.3028], ["O", "8g", 0, 0.5, 0.098]], "relaxed_in": "r²SCAN+U (U = 1.7 eV on Mn)", "starting_structure": "a calculated one from the Materials Project"}, "values": {"electronic_permittivity": 5.5, "refractive_index": 2.34, "principal_refractive_indices": [2.313, 2.36, 2.36], "birefringence": 0.047, "reflectance_below_the_gap": 0.162, "electronic_polarisability_Å3_per_formula_unit": 19.0, "electronic_permittivity_tensor": [[5.57, 0, 0], [0, 5.57, 0], [0, 0, 5.35]], "born_charges_e": [{"site": "Ca1", "mean": 2.42, "tensor": [[2.55, 0, 0], [0, 2.55, 0], [0, 0, 2.14]]}, {"site": "Ca2", "mean": 2.56, "tensor": [[2.34, 0, 0], [0, 2.34, 0], [0, 0, 2.99]]}, {"site": "Mn", "mean": 5.95, "tensor": [[6.45, 0, 0], [0, 6.45, 0], [0, 0, 4.95]]}, {"site": "O1", "mean": -2.77, "tensor": [[-1.7, 0, 0], [0, -1.7, 0], [0, 0, -4.91]]}, {"site": "O2", "mean": -2.47, "tensor": [[-1.71, 0, 0], [0, -1.71, 0], [0, 0, -4.0]]}, {"site": "O3", "mean": -2.93, "tensor": [[-5.86, 0, 0], [0, -1.65, 0], [0, 0, -1.28]]}]}, "ground_state": {"method": "r²SCAN+U", "program": "dft", "energy_above_hull_meV_per_atom": 24, "magnetic_order": "antiferromagnetic"}, "notes_on_the_results": {"notes": ["Where the gap without exact exchange is narrow or closed, as it is here, HSE06's electronic permittivity can be far off.", "The remaining notes are on the crystal's structure and ground state.", "Another structure of this formula, a measured one (COD 2012432) in space group Cmc2_1, lies 18 meV per atom below the crystal."]}, "run_times": {"this_property": ["HSE06 single point (24 atoms, 36 k-points, spin-polarised): 47 s on 16 vCPUs (AMD EPYC).", "HSE06 DFPT permittivity and Born charges with their ground state, 2 runs (24 atoms, spin-polarised): 35 min (36 k-points) and 95 min (189 k-points, 320-point k-mesh for the field's response in a reduced basis, 18-point k-mesh for the exact exchange in that response) on 32 vCPUs (AMD EPYC).", "PBEsol+U single point (24 atoms, 36 k-points, spin-polarised): 16 s on 4 vCPUs (AMD EPYC).", "PBEsol+U single point (24 atoms, 189 k-points, spin-polarised): 13 s on 16 vCPUs (AMD EPYC).", "PBEsol+U single point with band energies, 2 runs (24 atoms, 189 k-points, spin-polarised): 16 s (bands at 8 k-points) and 32 s (bands at 100 k-points) on 16 vCPUs (AMD EPYC).", "Together these used 70 vCPU-hours."]}}